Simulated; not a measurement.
{"subject": "Segregation of Ti to the coincidence interface of Cu(111) with O-terminated α-Al2O3(0001)", "series": ["Guests at the coincidence interface of Cu(111) with O-terminated α-Al2O3(0001), in which the guest changes", "Ti at the interfaces of Cu (fcc), in which the other material or the faces that meet changes"], "method": "Plane-wave PAW r²SCAN, at a cutoff of 540 eV, with no spin–orbit coupling, zero-point energy or entropy. The periodic cell has 182 sites and one guest for every 0.72 nm² of the interface, 9.1 Å from its images. Its size is fixed, and its second interface, whose atoms are held, is 13.9 Å away across the Cu. The learned potential PET-MAD proposed forms at the interface from 24 starts, and from more in a second search. r²SCAN relaxed 9 of those forms, mostly the likeliest to be lowest. The perfect crystal, in a cell of 108 sites, was searched likewise. The starts had the guest both on sites and in holes, and an atom that it replaces goes to the perfect crystal. A guest beside a vacancy wasn't tried, and a large one may lie lower there. Nor was it tried on the sites of the Al2O3 or inside that, where it may lie lower. Relaxations ran to 0.015 eV/Å, looser than the program's default, on 6 k-points with a Gaussian smearing of 0.25 eV. Each energy is a single point on 36 k-points, at a smearing of 0.15 eV, with a search for lower electronic states, extrapolated to no smearing. In those the program solves a few k-points and interpolates to the rest, which isn't its default, and the search's trials take a coarser mesh. The other cells' meshes are about as dense. The other methods are such single points on r²SCAN's lowest structures, scaled to their own volume of Cu: PBEsol (510 eV, lengths × 0.9964) and RPBE (510 eV, lengths × 1.0269). Neighbours are an element's atoms up to 1.25 times as far as its nearest. A segregation energy is a form's energy less that of the guest's lowest form in the perfect crystal, so a negative one means that the interface binds it. Whether the guest would dissolve or precipitate isn't tested.", "known_errors": "In our tests on 6 cases at interfaces, twice the area moved the lowest segregation energy by 0.04 eV on average (8% of the mean size, and at most 0.11 eV), and the change in the work of separation by 0.07 eV on average (8% of the mean size, and at most 0.18 eV). Harder searches on other potentials found a form over 0.05 eV lower, in the bulk or at the interface, in none of 20 random cases, and on the faces in 4 of 20. None of those tests had a compound wire or SiO2. ", "lab_check": "Too few measurements could be compared to pass or fail our segregation energies at interfaces. Against the only one, a loosely measured enthalpy at Al's interface with Al₂O₃, r²SCAN bound the guest too weakly, by 57% of the measured size.", "clean_interface": {"method": "r²SCAN", "surface_cells_of_wire_and_partner": [13, 4], "angle_between_their_shortest_lattice_vectors_deg": 13.9, "wire_strain_percent": 0, "partner_principal_strains_percent": [-4.2, -4.2], "wire_thickness_A": 13.9, "partner_thickness_A": 10.4, "wire_atoms_in_a_full_layer": 13, "wire_atoms_added_at_the_interface": -1, "wires_outer_layers": [{"atoms": 12, "spacing_from_the_partners_first_layer_A": 1.38}], "pairs_across_the_interface": {"Cu-Al": {"shortest_A": 2.83, "within_3.04_A": {"pairs_per_nm2": 25.0, "mean_A": 2.91}}, "Cu-O": {"shortest_A": 1.97, "within_2.38_A": {"pairs_per_nm2": 50.0, "mean_A": 2.06}}}, "parted_face": "The faces keep the interface's own arrangement or number of atoms, so they aren't both perfect.", "work_of_adhesion_against_a_perfect_face_J_m2": 4.87, "work_of_parting_one_layer_within_the_wire_J_m2": 3.16, "bonds_that_the_partners_bare_face_formed_A": {"O-O": [1.38, 1.47, 1.48, 1.5, 1.55, 1.55]}, "found_by": "learned potentials' searches over translations and the number of the wire's atoms, with the lowest forms relaxed in r²SCAN. The orientation and termination were chosen, and the interface was kept sharp."}, "doubts": ["Some of these results are doubtful; see the notes after them."], "in_the_perfect_crystal": [{"form": "in place of Cu", "r²SCAN": {"site_without_the_guest": {"neighbours": "12 Cu at a mean 2.53 Å", "Voronoi_volume_A3": 11.4}, "guest_to_neighbours_A": {"Cu": [2.57, 2.57, 2.57, 2.57, 2.57, 2.57, 2.57, 2.57, 2.57, 2.57, 2.57, 2.57]}, "guest_Voronoi_volume_A3": 12.0, "largest_move_of_the_host_A": 0.04, "guest_Bader_charge_e": 1.39, "guest_Hirshfeld_moment_muB": 0.0}, "PBEsol": {"guest_Hirshfeld_moment_muB": 0.0}, "RPBE": {"guest_Hirshfeld_moment_muB": 0.0}}], "at_the_interface": [{"form": "in place of Cu, on the plane (the tightest site)", "such_places_per_nm2": 4.17, "note": "The boundary slid or rebuilt around the guest, so this energy belongs to the cell's coverage and not to a lone atom.", "r²SCAN": {"site_without_the_guest": {"neighbours": "3 O at a mean 2.05 Å and 9 Cu at a mean 2.61 Å", "Voronoi_volume_A3": 10.1}, "guest_off_that_site_A": 1.45, "guest_to_neighbours_A": {"O": [1.77, 1.78, 1.79]}, "guest_Voronoi_volume_A3": 10.5, "largest_move_of_the_host_A": 1.61, "guest_Bader_charge_e": 2.03, "guest_Hirshfeld_moment_muB": 0.0, "segregation_energy_eV": -6.07}}, {"form": "near a site of Cu, whose atom it has pushed into a hole, on the plane", "such_places_per_nm2": 4.17, "r²SCAN": {"site_without_the_guest": {"neighbours": "3 O at a mean 2.04 Å and 8 Cu at a mean 2.63 Å", "Voronoi_volume_A3": 10.6}, "guest_to_the_pushed_atom_A": 2.84, "guest_off_that_site_A": 1.37, "guest_to_neighbours_A": {"O": [1.73, 1.8, 1.8]}, "guest_Voronoi_volume_A3": 10.1, "largest_move_of_the_host_but_for_the_pushed_atom_A": 1.25, "guest_Bader_charge_e": 2.0, "guest_Hirshfeld_moment_muB": 0.0, "segregation_energy_eV": -5.75}, "PBEsol": {"guest_Hirshfeld_moment_muB": 0.0}, "RPBE": {"guest_Hirshfeld_moment_muB": 0.0}}, {"form": "in place of Cu, 0.7 Å from the plane", "such_places_per_nm2": 4.17, "r²SCAN": {"site_without_the_guest": {"neighbours": "3 O at a mean 2.04 Å and 8 Cu at a mean 2.63 Å", "Voronoi_volume_A3": 10.6}, "guest_to_neighbours_A": {"O": [1.79, 1.8, 1.84]}, "guest_Voronoi_volume_A3": 10.5, "largest_move_of_the_host_A": 0.23, "guest_Bader_charge_e": 1.96, "guest_Hirshfeld_moment_muB": 0.0, "segregation_energy_eV": -5.68}}, {"form": "in place of Cu, 0.7 Å from the plane (the tightest site)", "such_places_per_nm2": 4.17, "r²SCAN": {"site_without_the_guest": {"neighbours": "3 O at a mean 2.05 Å and 9 Cu at a mean 2.61 Å", "Voronoi_volume_A3": 10.1}, "guest_off_that_site_A": 0.35, "guest_to_neighbours_A": {"O": [1.77, 1.8, 1.84]}, "guest_Voronoi_volume_A3": 10.2, "largest_move_of_the_host_A": 0.43, "guest_Bader_charge_e": 1.98, "guest_Hirshfeld_moment_muB": 0.0, "segregation_energy_eV": -5.64}}, {"form": "in place of Cu, 0.7 Å from the plane", "such_places_per_nm2": 4.17, "r²SCAN": {"site_without_the_guest": {"neighbours": "3 O at a mean 2.08 Å and 8 Cu at a mean 2.59 Å", "Voronoi_volume_A3": 10.4}, "guest_off_that_site_A": 0.38, "guest_to_neighbours_A": {"O": [1.78, 1.82, 1.83]}, "guest_Voronoi_volume_A3": 10.4, "largest_move_of_the_host_A": 0.44, "guest_Bader_charge_e": 1.95, "guest_Hirshfeld_moment_muB": 0.0, "segregation_energy_eV": -5.53}}, {"form": "in place of Cu, 0.7 Å from the plane", "such_places_per_nm2": 4.17, "r²SCAN": {"site_without_the_guest": {"neighbours": "3 O at a mean 2.07 Å and 9 Cu at a mean 2.59 Å", "Voronoi_volume_A3": 10.2}, "guest_off_that_site_A": 0.33, "guest_to_neighbours_A": {"O": [1.81, 1.82, 1.82]}, "guest_Voronoi_volume_A3": 10.3, "largest_move_of_the_host_A": 0.29, "guest_Bader_charge_e": 1.95, "guest_Hirshfeld_moment_muB": 0.0, "segregation_energy_eV": -5.47}}, {"form": "near a site of Cu, whose atom it has pushed into a hole, on the plane", "such_places_per_nm2": 4.17, "r²SCAN": {"site_without_the_guest": {"neighbours": "3 O at a mean 2.04 Å and 8 Cu at a mean 2.63 Å", "Voronoi_volume_A3": 10.6}, "guest_to_the_pushed_atom_A": 2.77, "guest_off_that_site_A": 1.04, "guest_to_neighbours_A": {"O": [1.73, 1.79, 1.91]}, "guest_Voronoi_volume_A3": 10.0, "largest_move_of_the_host_but_for_the_pushed_atom_A": 1.31, "guest_Bader_charge_e": 2.02, "guest_Hirshfeld_moment_muB": 0.0, "segregation_energy_eV": -5.41}}, {"form": "in place of Cu, 2.9 Å from the plane (the roomiest site)", "such_places_per_nm2": 4.17, "r²SCAN": {"site_without_the_guest": {"neighbours": "10 Cu at a mean 2.50 Å", "Voronoi_volume_A3": 11.8}, "guest_to_neighbours_A": {"Cu": [2.33, 2.52, 2.56, 2.58, 2.6, 2.6, 2.6, 2.62, 2.65, 2.67]}, "guest_Voronoi_volume_A3": 12.7, "largest_move_of_the_host_A": 0.18, "guest_Bader_charge_e": 1.4, "guest_Hirshfeld_moment_muB": 0.0, "segregation_energy_eV": -0.29}}], "lowest_form": {"segregation_energy_eV": {"r²SCAN": -5.75, "PBEsol": -5.41, "RPBE": -5.88}, "agreement": "The methods agree on the sign. In r²SCAN, PBEsol and RPBE the interface binds the guest. They span 0.47 eV, or 8% of the largest."}, "cohesion": {"method": "The cell is parted between its two materials by 13 Å of vacuum, with a dipole correction, and relaxed. The change in the work of separation is the guest's energy on the faces less that in its lowest form at the interface (Rice and Wang's measure), so a positive one strengthens it and a negative one embrittles it. This is ideal brittle parting, with no plasticity, and it matters only as far as the guest gathers there. r²SCAN relaxed 3 of the potential's forms on the faces. The two materials stay joined at the cell's second interface.", "lab_check": "This sort missed its lab check, of the sign of a guest's effect on adhesion. With the guest in the lowest form that counted on either face, r²SCAN (in some cases r²SCAN+rVV10) had the right sign in 12 of 13 cases where it lowers a measured adhesion, and in 6 of 11 where it raises one (3 of 11 before we found values on oxides' faces unsound, and stopped counting them). With the guest kept on the wire's face those were 9 of 13 and 9 of 11. Most of the measurements are loose, and a bare face can be far more reactive than a real one.", "doubts": ["The bare oxygen-rich face is far more reactive than a real one, and the lowest way of pairing its oxygens wasn't searched for.", "Some of these results are doubtful; see the notes after them."], "with_the_guest_on_the_face_of_the_wire": {"form": "added, 0.2 Å beyond the outermost plane of the face of Cu", "r²SCAN": {"guest_to_neighbours_A": {"Cu": [2.58, 2.58, 2.58, 2.58, 2.58, 2.58, 2.64, 2.64, 2.65]}, "largest_move_of_the_host_A": 0.05, "guest_Bader_charge_e": 1.31, "guest_Hirshfeld_moment_muB": 0.59, "change_in_work_function_eV": 0.0, "segregation_energy_eV": -0.69}, "PBEsol": {"guest_Hirshfeld_moment_muB": 0.0}, "RPBE": {"guest_Hirshfeld_moment_muB": 0.31}, "change_in_work_of_separation_eV_per_guest": {"r²SCAN": 5.06, "PBEsol": 4.69, "RPBE": 5.51}, "at_this_coverage": {"r²SCAN": {"J_m2": 1.13, "percent_of_the_clean_work": 20.7}}, "agreement": "The methods agree on the sign. In r²SCAN, PBEsol and RPBE it raises the work of this parting, which may not be the easiest. They span 0.82 eV, or 15% of the largest."}, "with_the_guest_on_the_face_of_the_other_material": "No value is given. That parting may be the easier one.", "notes_on_the_results": {"doubts": ["Relaxed again without the guest, the host of the form on the Cu ends in another form, 1.21 eV below the clean parted cell in r²SCAN. The guest's energies there count from that host. If it takes that form only once the guest has gone, they're too high by as much.", "A form on the faces that relaxed about 0.1 eV lower isn't counted, since in it the host slid or rebuilt.", "In r²SCAN and RPBE, on the faces, the cell without the guest is magnetic, which may be an artefact.", "The clean Cu parts more easily within itself, so this isn't where the joint would break, and its own atoms may also gain by staying on the other face.", "So its faces are metastable, and the value of a guest that disturbs them is unsure by up to about 2.3 eV."]}}, "structure": {"about": "The lowest form at the interface, relaxed in r²SCAN, in Å, from the guest outwards. The interface is normal to z.", "cell": [[8.849, 2.19, 0.0], [-6.321, 6.569, 0.0], [-5.057, 1.46, 24.234]], "atoms": "Ti 0.00 0.00 0.00; O 0.43 1.44 0.87; O 1.03 -1.24 0.81; O -1.51 -0.57 0.80; Cu -1.60 -1.74 -0.88; Cu 1.50 -1.77 -1.02; Cu 2.45 0.56 -1.02; Cu -2.60 0.64 -0.92; O -2.01 1.90 0.72; Cu -0.01 -0.87 -2.74; O 2.85 0.49 0.80; Cu -1.12 2.74 -0.83; Al 1.96 1.67 1.80; Cu 1.28 2.77 -0.78; O -0.89 -2.94 0.76; Al -2.58 0.57 1.79; Al -0.65 2.42 2.07; Al 0.57 -2.74 1.79; O -1.17 0.91 2.99; Cu -1.25 1.31 -2.82; Al 2.53 -0.90 2.01; O 1.50 0.28 3.00; Cu 1.20 1.32 -2.85; O -0.40 -1.71 3.00; Al -1.94 -2.06 2.04; O -0.33 3.73 0.81; Cu 0.03 -3.76 -0.75; Al -0.02 -0.17 3.90; Cu -2.54 -0.84 -2.87; O 2.40 3.06 0.76; Cu 2.56 -0.87 -2.97; O -3.99 0.26 0.74; O 3.48 -1.96 0.83; O 0.90 2.66 3.02; O -2.93 -0.82 2.98; Cu 3.91 -1.47 -0.95; O 1.96 -2.36 2.99; Cu -1.24 -3.08 -2.83; Cu 1.27 -3.12 -2.89; Cu 0.00 3.53 -2.81; Cu -3.41 2.97 -0.35; Cu 4.72 0.79 -0.41; O -3.55 1.58 2.97; Cu 3.82 1.35 -2.83; Cu -3.82 1.35 -2.86; O -1.69 3.56 3.02; Al 1.88 1.65 4.36; Cu -1.26 -0.14 -4.88; Cu 1.24 -0.14 -4.89; Al -2.55 0.56 4.35; O 4.05 -0.62 3.00; Cu 2.51 3.50 -2.83; Al 0.60 -2.72 4.35; Cu -5.10 0.74 -0.82; O -2.45 -3.50 3.01; Cu -0.02 2.06 -4.88; O 0.37 1.18 5.20; O -1.38 -0.51 5.19; Cu -0.01 -2.32 -4.87; O 0.95 -1.18 5.21; Al 5.00 -1.67 1.76; O -4.85 2.70 0.78; Cu 3.78 -3.07 -2.78; Al -5.09 1.30 1.98; O 5.60 -0.29 0.80; Cu 2.52 2.04 -4.88; Cu -2.53 2.05 -4.87; Cu 5.12 -0.80 -2.82; Al -3.21 3.12 3.89; Cu 2.53 -2.35 -4.90; O -2.21 2.11 5.19; Al -4.44 -1.27 3.89; O 3.04 0.58 5.21; O -0.90 -3.20 5.20; Cu -3.80 -0.13 -4.91; Cu 3.82 -0.12 -4.90; O -5.57 -0.17 3.01; O -0.12 3.86 5.21; Al -0.03 -0.17 6.55; Al -0.66 2.38 6.08; O -4.06 0.08 5.19; Cu 6.37 -1.67 -0.67; O 3.52 -2.10 5.21; Al 2.50 -0.90 6.09; O -3.47 -2.28 5.20; Al -1.92 -1.99 6.08; Al 5.03 -1.64 4.35; Cu -0.01 0.59 -6.92; Cu 1.25 -1.61 -6.92; Cu -1.28 -1.61 -6.93; O -6.10 2.47 3.01; Cu -5.08 2.03 -4.91; Cu 5.05 -2.32 -4.85; Cu 2.52 0.59 -6.92; Cu -2.53 0.59 -6.94; O -4.55 2.78 5.20; O -1.07 1.03 7.37; Cu -1.27 2.78 -6.93; Cu 1.26 2.78 -6.93; O 1.53 0.13 7.43; O -0.52 -1.68 7.40; Cu -0.02 -3.79 -6.93; Al -3.18 3.11 6.54; O 0.72 2.71 7.40; O -2.88 -0.96 7.37; Cu 6.33 -0.14 -4.89; Al -4.45 -1.26 6.55; Al -5.08 1.29 6.08; O 2.10 -2.26 7.43; Cu 3.79 -1.61 -6.91; Cu 2.52 -3.80 -6.93; O -1.63 3.44 7.40; Cu 3.78 2.78 -6.95; O -3.70 1.61 7.37; O 3.88 -0.57 7.43; O -2.33 -3.35 7.40; O -6.63 1.01 5.21; Cu 5.05 0.59 -6.94; Al 1.85 1.67 8.40; Al -7.61 2.01 3.90; Al -2.55 0.56 8.42; Al 0.61 -2.75 8.40; Al -0.67 2.36 8.63; Cu -0.03 -0.90 -8.96; Al 2.50 -0.90 8.65; Al -1.93 -1.97 8.63; Cu 1.25 1.31 -8.95; Cu -1.27 1.30 -8.98; O -5.51 -0.08 7.40; Cu 7.57 -2.33 -4.88; Cu 2.51 -0.88 -8.93; Cu -2.56 -0.88 -8.99; Cu 6.31 -1.61 -6.93; Cu 1.24 -3.07 -8.95; O -1.55 -0.51 9.55; O 0.44 1.34 9.61; Cu 3.77 1.33 -8.96; O -6.05 2.32 7.40; Cu -3.80 1.32 -8.99; O 1.10 -1.42 9.69; Al 5.05 -1.62 8.40; O -2.12 1.97 9.55; Cu 2.50 3.51 -9.00; Al -5.05 1.29 8.63; O 2.75 0.58 9.69; O -0.83 -3.01 9.61; Cu 3.80 -3.08 -8.96; Al -7.61 2.02 6.54; Cu 5.04 -0.88 -8.95; O -3.99 0.23 9.55; O -0.32 3.84 9.61; O -3.37 -2.42 9.61; O 3.66 -1.85 9.69; Cu 1.23 -0.17 -10.94; O -4.72 2.76 9.61; Cu 1.15 -0.01 11.00; Cu -1.32 -0.19 -11.03; Cu -0.01 2.05 -11.02; Cu -0.02 -2.38 -11.01; Cu -1.30 -0.12 11.30; Cu 6.32 -3.07 -9.00; Cu -0.03 -2.28 11.20; Cu 2.47 2.05 -11.02; Cu 2.52 -2.36 -10.94; Cu -2.51 2.01 -11.02; Cu -0.02 2.09 11.30; Cu 3.77 -0.14 -10.95; O -6.51 0.86 9.61; Cu 3.95 -0.17 11.00; Cu -2.59 1.99 11.30; Cu 7.56 -0.90 -9.00; Cu -2.49 -2.39 11.30; Cu -3.77 -0.19 11.30; Cu 1.22 -4.54 -11.02; Cu -1.35 4.17 11.20; Cu 5.03 2.07 -11.03; Cu 5.07 -2.33 -11.02; Cu -3.91 4.05 11.00; Cu -5.14 1.98 11.30; Cu 6.31 -0.18 -11.02; Cu -6.28 -0.21 11.20; Cu -7.61 2.02 10.71; Cu 7.56 -2.35 -11.21"}, "notes_on_the_results": {"doubts": ["A form at the interface that relaxed about 0.3 eV lower isn't counted, since in it the host slid or rebuilt.", "A form that counts at the interface moves three or more of the host's atoms by over 0.6 Å in this narrow cell, so its energy may depend on the coverage. ", "In r²SCAN and RPBE, at the interface, the cell without the guest is magnetic, which may be an artefact."]}, "run_times": ["relaxations with the learned potential PET-MAD, which propose the guest's sites, 3 runs (108 to 182 atoms): 96 to 1,106 s each on 16 vCPUs (AMD EPYC, Intel Xeon).", "r²SCAN relaxation, 5 runs (108 to 182 atoms): 102 to 350 s each on 8 vCPUs (AMD EPYC).", "r²SCAN single point, with a search for lower electronic states, in the DFT code, 7 runs (108 to 182 atoms): 44 to 153 s each on one H200.", "r²SCAN single point, with a search for lower electronic states, in the DFT code, 6 runs (108 to 183 atoms): 36 to 190 s each on one H100.", "PBEsol stresses of the perfect crystal, for its lattice, in the DFT code (1 atoms): 4 s on 16 vCPUs (AMD EPYC).", "PBEsol single point, with a search for lower electronic states, in the DFT code, 7 runs (108 to 183 atoms): 28 to 89 s each on one H100.", "PBEsol single point, with a search for lower electronic states, in the DFT code (108 atoms): 24 s on one H200.", "RPBE stresses of the perfect crystal, for its lattice, in the DFT code (1 atoms): 5 s on 16 vCPUs (AMD EPYC).", "RPBE single point, with a search for lower electronic states, in the DFT code, 2 runs (108 atoms): 30 to 32 s each on one H200.", "r²SCAN relaxation, 11 runs (182 to 183 atoms): 323 to 1,000 s each on 16 vCPUs (AMD EPYC).", "r²SCAN relaxation, 17 runs (182 to 183 atoms): 21 to 68 s each on one H100.", "r²SCAN single point, with a search for lower electronic states, in the DFT code, in which at least one calculation stopped for want of memory, 2 runs (182 atoms): 1,201 to 1,398 s each on 16 vCPUs (AMD EPYC).", "r²SCAN single point, with a search for lower electronic states, in the DFT code, 3 runs (182 to 183 atoms): 496 to 1,359 s each on 32 vCPUs (AMD EPYC, Intel Xeon).", "PBEsol single point, with a search for lower electronic states, in the DFT code (182 atoms): 472 s on 32 vCPUs (AMD EPYC).", "RPBE single point, with a search for lower electronic states, in the DFT code, 6 runs (182 to 183 atoms): 58 to 127 s each on one H100.", "RPBE single point, with a search for lower electronic states, in the DFT code (182 atoms): 505 s on 32 vCPUs (AMD EPYC).", "r²SCAN relaxation, 2 runs (182 atoms): 44 to 89 s each on one H200."]}